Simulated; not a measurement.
{"formula": "DyMoB4", "space_group": "Pbam", "property": "surface energy and band edges", "of": {"face": "(0 1 0)", "termination": "B, with B at 0.09 Å and Dy at 0.51 Å beneath it as cut"}, "method": {"name": "r²SCAN on a slab, with HSE06 for the band edges that are marked so", "program": "our DFT code", "known_error": "In our tests on ten faces, ionisation energies were on average 0.4 eV off in HSE06 and 0.8 in r²SCAN, and up to 1.1 and 1.7 too low (MgO), and seven faces' affinities 0.3 and 0.4 eV off on average, and up to 0.9 and 1.2; the surface energy is untested."}, "notes": ["The band edges given are the crystal's own.", "Broken B–B bonds may be left dangling, and a face that rebonds can have a far lower energy and other band edges.", "The surface stress is rough: in our test on one face of a metal, it went from 0.8 to 1.9 N/m with the mesh and the thickness.", "The cut breaks 36.7 Dy–B (2.73 to 2.80 Å), 9.2 B–B (1.81 Å) and 9.2 Dy–Mo (3.11 Å) bonds per nm², for the two new faces together.", "The band edges leave out the 4f levels of Dy, which may really lie in the gap and set the ionisation energy or the affinity.", "The slab is bare and stoichiometric. A learned potential (PET-OMat) chose its cut and starting positions, from which r²SCAN relaxed it, with its middle held. A reconstruction may have been missed.", "The remaining notes are on the crystal's structure and ground state.", "Dy is calculated as trivalent, with its 4f electrons held in the core, so their moment and levels are left out. Its PAW file is pslibrary's, regenerated with an added f projector that was set by agreement with VASP.", "In an intermetallic compound, boride, carbide or silicide of a transition metal, the gap in r²SCAN can be too wide as well as too narrow."], "caution": "Some of these results are doubtful; see the notes after them.", "values": {"surface_energy_J_per_m2": 2.83, "ionisation_energy_eV": 4.43, "electron_affinity_eV": 4.13, "ionisation_energy_hse06_eV": 4.6, "electron_affinity_hse06_eV": 4.12, "work_function_eV": 4.31, "gap_at_face_eV": 0.0, "tensile_surface_stress_averaged_over_directions_N_per_m": -0.5, "outer_atoms_move_out_from_slab_middle_A": {"B": -0.17}}, "structure": {"cell": {"a": 6.015, "b": 11.622, "c": 3.62}, "sites": [["Dy", "4g", 0.1272, 0.1495, 0], ["Mo", "4g", 0.1287, 0.4169, 0], ["B", "4h", 0.0241, 0.6934, 0.5], ["B", "4h", 0.1139, 0.5474, 0.5], ["B", "4h", 0.1337, 0.9681, 0.5], ["B", "4h", 0.2139, 0.814, 0.5]], "relaxed_in": "r²SCAN", "starting_structure": "a calculated one from the Materials Project", "slab": {"atoms": 48, "thickness_A": 23.2, "surface_cell": {"a": 3.62, "b": 6.02, "gamma": 90.0}}}, "ground_state": {"method": "r²SCAN", "program": "our DFT code", "energy_above_hull_meV_per_atom": 0, "magnetic_order_without_4f_moments": "none"}, "notes_on_the_results": {"notes": ["The face has states of its own at the Fermi level. Moments or a larger reconstruction could open a gap and lower the energy.", "HSE06 was run on a mesh that is coarse for a slab with no gap, so its band edges are less sure."]}, "run_times": {"this_property": ["The learned potential PET-OMat, first guess at the structure, which DFT may not use (24 atoms): 9 s on 4 vCPUs (AMD EPYC).", "The learned potential PET-OMat, screening and relaxations of candidate slabs, 3 runs (at most 128 atoms): from 58 s (1 face) to 3.2 min (14 faces) on 16 vCPUs, summing to 5.2 min.", "Our DFT code, r²SCAN relaxation in a fixed cell, 9 runs (cell with vacuum): from 20 s (24 atoms, 60 k-points, 4 steps) to 4.1 min (192 atoms, 12 k-points, 7 steps) on 16 vCPUs (AMD EPYC), summing to 12 min.", "Our DFT code, r²SCAN single point, 11 runs: from 20 s (48 atoms, 12 k-points, cell with vacuum) to 6.0 min (192 atoms, 30 k-points, cell with vacuum) on 16 vCPUs (AMD EPYC), summing to 16 min.", "Our DFT code, r²SCAN single point (24 atoms, 24 k-points, cell with vacuum): 31 s on 4 vCPUs (AMD EPYC).", "Our DFT code, HSE06 single point with band energies, 3 runs (24 atoms, 64 k-points): from 4.2 min (bands at 6 k-points) to 7.2 min (bands at 8 k-points) on 16 vCPUs (AMD EPYC), summing to 17 min.", "Our DFT code, r²SCAN single point with band energies, 2 runs (24 atoms, bands at 1 k-point): 16 s (72 k-points) and 17 s (64 k-points) on 4 vCPUs (AMD EPYC).", "Our DFT code, HSE06 single point, unfinished (120 atoms, 6 k-points, cell with vacuum): 5.0 h on 32 vCPUs (AMD EPYC).", "Our DFT code, HSE06 single point, 2 runs (cell with vacuum): 5.3 min (24 atoms, 24 k-points) and 27 min (48 atoms, 12 k-points) on 16 vCPUs (AMD EPYC).", "Together these used 182 vCPU-hours.", "These runs were for 3 cuts of its faces together."]}}